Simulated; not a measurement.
{"formula": "Ti3PtN", "space_group": "Cmcm", "property": "electric field gradients and quadrupole couplings", "method": {"name": "r²SCAN", "program": "dft", "known_error": "In our tests on 74 crystals, 83 quadrupole couplings of various elements lay typically 10% from the measured ones, and within 25% four times in five, though small ones can be far off."}, "notes": ["The gradients are for atoms at rest. Vzz is the tensor's principal value of largest size. A coupling is the size of eQVzz/h, for the isotope's tabulated quadrupole moment Q (Stone, IAEA, INDC(NDS)-0833, 2021). A site's number counts its element's sites in the structure's order.", "Spin–orbit coupling is left out, which can move the gradients at and beside Pt. In our tests it moved some heavy elements' by next to nothing, and Bi's in Bi₂Se₃ by over half."], "caution": "Some of these results are doubtful; see the notes after them.", "structure": {"cell": {"a": 3.05, "b": 10.85, "c": 8.263}, "sites": [["Ti", "4c", 0, 0.0445, 0.25], ["Ti", "8f", 0, 0.375, 0.0503], ["Pt", "4c", 0, 0.747, 0.25], ["N", "4a", 0, 0, 0]], "relaxed_in": "r²SCAN", "starting_structure": "a calculated one from the Alexandria database"}, "values": {"sites": {"Ti1": {"Vzz_1e21_V_per_m2": 3.43, "asymmetry": 0.65, "isotope": "49Ti", "quadrupole_coupling_size_MHz": 20.5, "highest_NQR_line_MHz": 4.19}, "Ti2": {"Vzz_1e21_V_per_m2": 2.73, "asymmetry": 0.18, "isotope": "49Ti", "quadrupole_coupling_size_MHz": 16.3, "highest_NQR_line_MHz": 3.49}, "Pt": {"Vzz_1e21_V_per_m2": null}, "N": {"Vzz_1e21_V_per_m2": -0.38, "asymmetry": 0.14, "Vzz_axis": "at 51° to its shortest bond (to Ti)", "isotope": "14N", "quadrupole_coupling_size_MHz": 0.186, "highest_NQR_line_MHz": 0.146}}}, "ground_state": {"method": "r²SCAN", "program": "dft", "energy_above_hull_meV_per_atom": 39, "magnetic_order": "none"}, "notes_on_the_results": {"notes": ["In 10²¹ V/m², Vzz comes out as +23.9 (asymmetry 0.62) at Pt. That isn't given as a value, since it's what is left of large parts that cancel, on which our codes have disagreed.", "Among the atoms of N, Vzz lies along 2 different directions.", "By Löwdin's projections, N's p orbital along the axis of Vzz holds 1.44 electrons, and the two across it 1.42 each on average. These counts move charge from anions to cations, so they compare only between sites with like neighbours, and to about 0.03 electron. In our tests an imbalance of under 0.2 electron followed the gradient poorly.", "At Ti1 and Ti2, a coarser mesh of k-points may change the gradient by up to a quarter, or by 0.04 × 10²¹ V/m² where it is small.", "The remaining notes are on the crystal's structure and ground state.", "The crystal lies 39 meV per atom above another structure of this formula, one from Alexandria in space group R-3c."]}, "run_times": {"this_property": ["r²SCAN single point with electric field gradients, 2 runs (10 atoms): 14 s (1,470 k-points) and 35 s (2,916 k-points) on 16 vCPUs (Intel Xeon).", "r²SCAN single point (10 atoms, 648 k-points): 56 s on 4 vCPUs (Intel Xeon).", "Together these used 17 vCPU-minutes."]}}